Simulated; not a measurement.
{"formula": "K2PaTe3", "space_group": "C2/m", "property": "magnetic ordering temperature, exchange couplings and magnons", "method": {"name": "r²SCAN linear response, with a classical Monte Carlo", "program": "The DFT code and UppASD 6.0.2", "known_error": "Our tests had too few crystals with such spins to give its error."}, "notes": ["The spins are turned slightly, with all the electrons free to relax, and the energy is mapped on E = −Σ J e·e over pairs of unit vectors, so a positive J favours parallel spins.", "The response is on a k-mesh of 32 points, with 252 empty bands and a smearing of 0.05 eV.", "The Curie–Weiss temperature is much rougher than an ordering temperature, and can have the wrong sign where couplings compete.", "With the same couplings, quantum spins S would have mean-field and Curie–Weiss temperatures (S + 1)/S times as large as these classical ones.", "The remaining notes are on the crystal's structure and ground state.", "Few compounds of Pa have been made, so a missing competing phase is likelier than usual.", "A partly filled 5f shell has several states in r²SCAN, and a calculation can end in one that is up to 0.1 eV per atom above the lowest, with another gap and another ranking of the magnetic orders.", "With moments on an open 5f shell, the gap in r²SCAN+rVV10 was typically one to two thirds of HSE06's in our tests, both without spin–orbit coupling, which may narrow them.", "With spin–orbit coupling a gap in r²SCAN+rVV10 is usually too narrow, so it needn't be nearer the real one than the gap without.", "r²SCAN+rVV10 can choose the wrong magnetic order, or give one to a crystal that really has none."], "caution": "Some of these results are doubtful; see the notes after them.", "structure": {"cell": {"a": 8.078, "b": 13.987, "c": 8.471, "beta": 108.64}, "sites": [["K", "2a", 0, 0, 0], ["K", "2d", 0, 0.5, 0.5], ["K", "4g", 0, 0.3452, 0], ["Pa", "4h", 0, 0.1682, 0.5], ["Te", "4i", 0.2088, 0, 0.7144], ["Te", "8j", 0.2435, 0.1823, 0.2806]], "relaxed_in": "r²SCAN+rVV10", "starting_structure": "a calculated one from the Alexandria database"}, "values": {"neel_temperature_K": null}, "ground_state": {"method": "r²SCAN+rVV10", "program": "dft", "energy_above_hull_meV_per_atom": 0, "magnetic_order": "antiferromagnetic"}, "notes_on_the_results": {"notes": ["Because of the f moments of Pa, none of the figures below is given as a value.", "In this calculation it is an insulator. Its spins are Pa 1.02 μB, with what they induce around them. Spin–orbit coupling is left out, and the functional describes the f moments of Pa badly, so what follows may be far from the truth.", "The chief couplings in meV, each with the first atom's number of such neighbours and how their spins lie: Pa–Pa −1.69 (2 at 4.64 Å, opposed), −1.61 (1 at 4.70 Å, opposed), −0.03 (6 at 8.08 Å, parallel), −0.03 (2 at 9.66 Å, opposed).", "All of one atom's couplings add up to: Pa +4.85 meV. In such a sum each counts as positive where it favours this order. The model fades them out between 7 and 14 Å, and each sum is of the faded ones, though the chief couplings are given whole. In the model, parallel spins lie 5.0 meV per spin above this order, with the structure held.", "In the model this order is stable against every small turn, so no spiral, canting or other order lies lower.", "In a classical Monte Carlo (UppASD) it orders at 6.7 K, against 19 K in mean field. In one direction its order has next to no stiffness, since its layers or chains are hardly coupled or since couplings cancel, and a lone layer or chain of such spins never quite orders. So the Monte Carlo's figure is only an estimate: the temperature at which the order spreads across the finite sample that was simulated, or across one of its layers. Whether and where the real crystal orders would depend on its anisotropy and on quantum fluctuations, which are left out. The Curie–Weiss temperature is −20 K for these classical spins.", "Magnons, by UppASD's linear spin-wave theory without anisotropy: their band is 9.4 meV wide, and long waves travel at 4.7 km/s in the fastest direction and 0.25 in the slowest.", "In our tests this response put near neighbours' couplings up to about 4 meV too far in favour of the order that it started from. With couplings as weak as these, that can decide whether the order is stable, and raise its temperature and its magnons' energies and speeds.", "The remaining notes are on the crystal's structure and ground state.", "The ground state's moments on protactinium are the spins alone, without the orbital moments that spin–orbit coupling brings. The real moments on protactinium, and their order, may be quite different, or they may vanish.", "The ground state's band edges weren't searched for again with spin–orbit coupling, so its gap with that may be too wide."]}, "run_times": {"this_property": ["r²SCAN single point (24 atoms, 24 k-points, spin-polarised, light settings): 21 s on 16 vCPUs (Intel Xeon).", "r²SCAN single point with exchange couplings (24 atoms, 32 k-points, spin-polarised): 9.6 min on 32 vCPUs (Intel Xeon).", "UppASD, classical Heisenberg Monte Carlo temperature scan with the model's ground state and spin waves (4 spins and 104 couplings per cell, supercells of some thousands of spins): 27 s on 16 vCPUs (Intel Xeon).", "Together these used 5.3 vCPU-hours."]}}